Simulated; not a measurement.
{"formula": "CsH2F", "space_group": "Pmmn", "property": "orbital make-up of the electronic states", "method": {"name": "r²SCAN+rVV10, with Löwdin's projections of the states", "program": "our DFT code", "known_error": "In our tests on 61 crystals, our DFT code and VASP agreed within 0.05 eV on a centre and 1 point on a share nine times in ten, but another choice of orbitals often changes a share by 10 to 60% of itself, and typically moves a centre by 0.1 eV, or by 0.3 for an early metal's d and 0.7 for a metal's p."}, "notes": ["Our DFT code projects the states on free atoms' orbitals, made orthogonal by Löwdin's method, and our own script averages over energy, so counts and shares are approximate.", "A shell's centre is the mean energy of the middle 80% of its filled states, over all its element's atoms, and its marks are the means around their 10% and 90% points. Its count includes its share of the bonds, so a formally empty shell has one too.", "What a shell has below the lowest energy that is counted, as in the 2s bands of N, O and F, is left out, so its count can be short.", "Energies are from the valence-band top, and states are counted down to −12 eV, or −17 for Cs 5p. A shell may have gaps between its marks, so its centre is a mean and needn't be a level. Weight in a distant band can pull a mark far out, and the centre too.", "The shares of the highest filled and the lowest empty state are means over any states that are degenerate with them. Those within 0.3 eV can differ, since a flatter band nearby can outweigh that state.", "The rest of the states lies in shells that aren't named, such as most elements' outer s, or in no orbital, as between the atoms. At the lowest empty state it is so large that the named shells are a poor description. Most metals' empty p shells aren't projected on, so their neighbours' counts and shares take in part of that weight.", "The empty d shell of Cs isn't projected on, so the other atoms' shares take in part of that weight.", "These states are calculated without spin–orbit coupling, which would split Cs 5p.", "The remaining notes are on the crystal's structure and ground state.", "The gap in r²SCAN+rVV10 is typically 20 to 30% too narrow, by our tests."], "structure": {"origin_choice": 2, "cell": {"a": 4.094, "b": 4.217, "c": 8.407}, "sites": [["Cs", "2a", 0.25, 0.25, 0.1764], ["H", "4f", 0.659, 0.25, 0.5273], ["F", "2a", 0.25, 0.25, 0.8306]], "relaxed_in": "r²SCAN+rVV10", "starting_structure": "a calculated one from the Open Quantum Materials Database"}, "values": {"filled_shells": {"Cs 5p": {"electrons_per_atom": 5.9, "centre_eV": -5.56, "lower_mark_eV": -6.2, "upper_mark_eV": -4.7}, "H 1s": {"electrons_per_atom": 1.0, "centre_eV": -5.16, "lower_mark_eV": -6.4, "upper_mark_eV": -4.5}, "F 2p": {"electrons_per_atom": 5.9, "centre_eV": -0.55, "lower_mark_eV": -1.1, "upper_mark_eV": -0.2}}, "shares_within_0.3_eV_of_the_valence_band_top_percent": {"F 2p": 92, "the rest": 8}, "shares_within_0.3_eV_of_the_conduction_band_bottom_percent": {"H 1s": 60, "F 2p": 1, "the rest": 39}, "shares_of_the_highest_filled_state_percent": {"F 2p": 90, "the rest": 10}, "shares_of_the_lowest_empty_state_percent": {"H 1s": 59, "the rest": 41}}, "ground_state": {"method": "r²SCAN+rVV10", "program": "our DFT code", "energy_above_hull_meV_per_atom": 35, "magnetic_order": "none"}, "notes_on_the_results": {"notes": ["The highest energy at which Cs 5p holds most of the states is −4.94 eV, with no empty range between that and the next filled states."]}, "run_times": {"this_property": ["Our DFT code, r²SCAN+rVV10 single point with density of states (8 atoms, 108 k-points, 1,274-point k-mesh for the density of states): 9 s on 16 vCPUs (Intel Xeon)."]}}